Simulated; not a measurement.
{"formula": "C10H12N2O4Zn", "space_group": "P2/c", "property": "Seebeck coefficient against doping and temperature", "of": {"carriers": "electrons"}, "method": {"name": "Boltzmann equation at a constant relaxation time, on r²SCAN's bands with spin–orbit coupling and without rVV10", "program": "The DFT code and BoltzTraP2 26.3.1", "known_error": "In our only tests with gaps over 1 eV in r²SCAN, on three oxides and TiCoSb, whose gaps reach 2.2 eV, it fell short of all 14 measured coefficients, typically by a third. Our checks add no k-points between the lines that a note describes, so a value can occasionally be off by several times what they show, above all where many bands cross near an edge, as in a supercell."}, "notes": ["Each mass is that of one parabolic band with as many electrons and the same conductivity or Seebeck coefficient.", "The values without an axis are for grains of all orientations side by side. In so low a symmetry the axes are the conductivity's principal ones, which are found anew at each doping and temperature.", "While one sign of carrier conducts, the coefficient depends on how the relaxation time changes with energy, and not on its length. The second set of values has scattering in proportion to the density of states, which in doped crystals missed measurements by more, nearly always falling short, and sometimes had the wrong sign.", "The highest power factor is sought among the dopings of 10¹⁷ to 10²¹ per cm³ that give the coefficient the carriers' own sign, and leave the Fermi level within 0.5 eV of the gap.", "Doping only moves the Fermi level in the static crystal's bands, which is crude at 10²¹ per cm³. Phonon drag and polarons are left out, and whether the crystal can be so doped or so heated isn't calculated.", "The remaining notes are on the crystal's structure and ground state.", "The gap in r²SCAN+rVV10 is typically 20 to 30% too narrow, by our tests."], "caution": "Some of these results are doubtful; see the notes after them.", "values": {"net_doping_per_cm3": [1e+18, 1e+19, 1e+20, 1e+21], "seebeck_coefficient_microvolt_per_K": {"300 K": [-716, -517, -319, -125], "600 K": [-756, -557, -358, -154], "900 K": [-766, -568, -368, -162]}, "seebeck_coefficient_with_scattering_by_density_of_states_microvolt_per_K": {"300 K": [-686, -487, -290, -102], "600 K": [-743, -544, -346, -147], "900 K": [-762, -564, -365, -161]}, "seebeck_coefficient_by_axis_microvolt_per_K": {"best conducting": {"300 K": [-708, -510, -312, null], "600 K": [null, null, null, null], "900 K": [null, null, null, null]}, "second": {"300 K": [-725, -527, -328, -132], "600 K": [-760, -561, -362, -157], "900 K": [-768, -569, -370, -163]}, "third": {"300 K": [-727, -528, -332, -144], "600 K": [-766, -568, -369, -164], "900 K": [-773, -575, -376, -168]}}, "conductivity_over_relaxation_time_1e18_per_ohm_m_s": {"300 K": [0.0049, 0.049, 0.48, 4.1], "600 K": [0.0032, 0.032, 0.32, 2.8], "900 K": [0.0024, 0.024, 0.23, 2.1]}, "conductivity_over_relaxation_time_by_axis_1e18_per_ohm_m_s": {"best conducting": {"300 K": [0.0085, 0.084, 0.83, null], "600 K": [null, null, null, null], "900 K": [null, null, null, null]}, "second": {"300 K": [0.0054, 0.054, 0.54, 4.8], "600 K": [0.0038, 0.038, 0.38, 3.3], "900 K": [0.0028, 0.028, 0.28, 2.5]}, "third": {"300 K": [0.00078, 0.0078, 0.077, 0.7], "600 K": [0.00057, 0.0057, 0.057, 0.52], "900 K": [0.00043, 0.0043, 0.043, 0.39]}}, "fermi_level_above_the_conduction_band_bottom_eV": {"300 K": [-0.16, -0.1, -0.04, 0.03], "600 K": [-0.38, -0.26, -0.14, 0.0], "900 K": [-0.6, -0.42, -0.24, -0.05]}, "conductivity_mass_in_electron_masses": {"300 K": [5.8, 5.8, 5.9, 6.9], "600 K": [8.7, 8.7, 8.8, 10], "900 K": [12, 12, 12, 14]}, "seebeck_mass_in_electron_masses": {"300 K": [5.6, 5.6, 5.5, 4.8], "600 K": [3.8, 3.8, 3.7, 3.2], "900 K": [2.8, 2.8, 2.7, 2.3]}, "highest_power_factor_over_relaxation_time_1e10_W_per_m_K2_s": {"300 K": 7.5, "600 K": 7.2, "900 K": 5.8}, "doping_at_that_power_factor_per_cm3": {"300 K": 5e+20, "600 K": 6e+20, "900 K": 7e+20}, "seebeck_coefficient_at_that_power_factor_microvolt_per_K": {"300 K": -182, "600 K": -196, "900 K": -202}, "gap_of_these_bands_eV": 3.69}, "structure": {"cell": {"a": 5.545, "b": 7.085, "c": 13.309, "beta": 105.16}, "sites": [["N", "4g", 0.1934, 0.0754, 0.3421], ["H", "4g", 0.1329, 0.0832, 0.408], ["H", "4g", 0.1735, 0.3777, 0.3307], ["H", "4g", 0.1654, 0.394, 0.0783], ["H", "4g", 0.2583, 0.2571, 0.2291], ["H", "4g", 0.3818, 0.0514, 0.3649], ["H", "4g", 0.3541, 0.1696, 0.9788], ["Zn", "2e", 0, 0.8673, 0.25], ["C", "4g", 0.1359, 0.2522, 0.2813], ["C", "4g", 0.2804, 0.239, 0.6182], ["C", "4g", 0.313, 0.4391, 0.0443], ["C", "4g", 0.3958, 0.3744, 0.5581], ["C", "4g", 0.4164, 0.3147, 0.9868], ["O", "4g", 0.1692, 0.3128, 0.6815], ["O", "4g", 0.2932, 0.0654, 0.6034]], "relaxed_in": "r²SCAN+rVV10", "starting_structure": "a measured one from the Crystallography Open Database"}, "ground_state": {"method": "r²SCAN+rVV10", "program": "dft", "energy_above_hull_meV_per_atom": 122, "magnetic_order": "none"}, "notes_on_the_results": {"notes": ["The electrons are so heavy that they may hop rather than move in bands, which the calculation assumes.", "The bands have a gap of 3.69 eV, against a gap of 3.69 eV without spin–orbit coupling.", "The sums count the calculated bands' states within 1.2 eV of the band edges, with BoltzTraP2's limit on the Fermi function's argument (fd._FD_XMAX) set to 60. For the second set, our script finds the mean squared velocity at each energy in bins of 0.005 meV, on up to eight randomly shifted k-meshes.", "BoltzTraP2 interpolated the bands from 401 k-points that symmetry leaves distinct, and misses further points near the edges by about 1 meV. The crystal's lattice planes lie up to 12.8 Å apart, so each k-point near a band edge was put on a line of 16 across the zone, at right angles to those planes. As a check, the sums were repeated with lines of half as many, and with a Fourier series that is smoother from one line to the next, each time with other random shifts. That changes the given tables of Seebeck coefficients and conductivities by 4% or less, with a coefficient's size taken as at least 86 μV/K and at most 500. Any that it changes by over 5%, or doesn't give, is null, as is an axis's coefficient wherever its conductivity is. So is any mass or power factor that rests on one, or itself changes by over 10%, or whose best doping isn't settled."]}, "run_times": {"this_property": ["r²SCAN single point, 2 runs (58 atoms): 7 s (24 k-points) and 16 s (84 k-points) on 16 vCPUs (AMD EPYC).", "r²SCAN single point with band energies, 2 runs (58 atoms, 24 k-points): 13 s (bands at 36 k-points) and 16 s (bands at 61 k-points) on 16 vCPUs (AMD EPYC).", "r²SCAN+SOC single point with band energies, 2 runs (58 atoms, 24 k-points): 56 s (bands at 30 k-points) and 71 s (bands at 65 k-points) on 16 vCPUs (Intel Xeon).", "r²SCAN+SOC single point with band energies, 2 runs (58 atoms, 24 k-points, bands at 174 k-points): 5.2 to 5.6 min each on 16 vCPUs (Intel Xeon).", "BoltzTraP2, band interpolation and Boltzmann transport, 3 runs (58 atoms, 21 bands): from 10 s (205 irreducible k-points) to 22 s (401 irreducible k-points) on 4 vCPUs (AMD EPYC), summing to 52 s.", "Together these used 3.7 vCPU-hours."]}}